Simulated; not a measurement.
{"formula": "MnWF6", "space_group": "R-3", "property": "dielectric response", "method": {"name": "r²SCAN+U (U = 1.7 eV on Mn and 3 eV on W) finite displacements for the vibrations and the Born charges, by forces and Berry phases, and HSE06 perturbation theory for the electronic permittivity, at 0 K, in its magnetic order", "program": "dft", "known_error": "In our tests of this method on magnetic insulators in which HSE06 gave a value, most of them with a U, the electronic permittivity was typically 5% from the measured one (12 crystals, whose mean errors reached 10%), and the static one typically 7% (15, many measured at room temperature, whose mean errors reached 21%), but no tested crystal had a moment on a 4d or 5d metal."}, "notes": ["Perturbation theory here doesn't take r²SCAN with spin, so the electronic permittivity is HSE06's, on the same structure.", "The indices and the reflectance, at normal incidence, hold well below the gap and above the vibrations, and the polarisability is by Clausius and Mossotti's relation. A single permittivity is a mean over directions, and the single index and the reflectance follow from the mean electronic permittivity. The principal indices are listed lowest first, and the birefringence is their spread.", "Tensors have x along a and y in the plane of a and b, and a Born tensor is that of the atom at its site's listed position, with a row for each direction of the field.", "The listed frequencies are harmonic, at Γ and transverse, with each degenerate set given once. Stability away from Γ wasn't calculated.", "The values leave out spin–orbit coupling.", "The remaining notes are on the crystal's structure and ground state.", "The gap in r²SCAN+U may be too narrow, but a U on Mo or W can also open a gap in a crystal that is really a metal.", "The magnetic orders were compared without spin–orbit coupling, which is strong on W, and can change which is lowest.", "r²SCAN+U can choose the wrong magnetic order, or give one to a crystal that really has none."], "structure": {"cell": {"a": 5.205, "c": 14.66}, "sites": [["Mn", "3a", 0, 0, 0], ["W", "3b", 0, 0, 0.5], ["F", "18f", 0.0149, 0.38, 0.248]], "relaxed_in": "r²SCAN+U (U = 1.7 eV on Mn and 3 eV on W)", "starting_structure": "a calculated one from the Alexandria database"}, "values": {"static_permittivity": 6.1, "electronic_permittivity": 2.34, "ionic_permittivity": 3.76, "refractive_index": 1.53, "principal_refractive_indices": [1.522, 1.522, 1.548], "birefringence": 0.025, "reflectance_below_the_gap": 0.044, "electronic_polarisability_Å3_per_formula_unit": 8.47, "static_permittivity_tensor": [[6.13, 0, 0], [0, 6.13, 0], [0, 0, 6.06]], "electronic_permittivity_tensor": [[2.32, 0, 0], [0, 2.32, 0], [0, 0, 2.4]], "born_charges_e": [{"site": "Mn", "mean": 2.59, "tensor": [[2.5, -0.31, 0], [0.31, 2.5, 0], [0, 0, 2.77]]}, {"site": "W", "mean": 4.3, "tensor": [[4.18, 0.29, 0], [-0.29, 4.18, 0], [0, 0, 4.54]]}, {"site": "F", "mean": -1.15, "tensor": [[-1.16, -0.51, 0.62], [-0.52, -1.06, 0.53], [0.6, 0.51, -1.22]]}], "infrared_active_frequencies_cm-1": [125, 176, 182, 200, 291, 298, 494, 508], "permittivity_that_each_adds": [1.22, 0.49, 0.26, 0.27, 0.38, 0.08, 0.69, 0.38], "other_optical_frequencies_cm-1": [98, 154, 196, 235, 359, 635], "highest_polar_longitudinal_frequency_cm-1": 630}, "ground_state": {"method": "r²SCAN+U", "program": "dft", "energy_above_hull_meV_per_atom": 0, "magnetic_order": "ferrimagnetic"}, "notes_on_the_results": {"notes": ["Of the 3.76 that the ions add to the mean permittivity, 1.22 comes from the vibration at 125 cm⁻¹ (kinetic energy 87% F), 0.69 from that at 494 cm⁻¹ (87% F and 12% W) and 0.49 from that at 176 cm⁻¹ (51% F and 47% Mn). The polar vibrations' mean frequency, weighted by what each adds and taken over inverse squares, is 178 cm⁻¹.", "The lowest optical vibration's kinetic energy is 100% F, and the highest one's 100% F.", "The structure's symmetry forbids piezoelectricity.", "For comparison, the crystal was relaxed again and calculated wholly in PBEsol, with a U of 3.9 eV on Mn and 6.2 eV on W. Its volume there is 4.1% larger. Its gap on the k-mesh is then 3.24 eV. That gives a mean electronic permittivity of 2.37 and a static one of 6.10, with the lowest vibration at 87 cm⁻¹. That relaxation, and any run in PBEsol with phonons or Berry phases, count in this record's times, but not in its values."]}, "run_times": {"this_property": ["r²SCAN+U finite-difference Γ-point phonons with their ground state (8 atoms, 5×5×5 k-mesh, spin-polarised): 55 s on 16 vCPUs (AMD EPYC).", "r²SCAN+U single point with Berry-phase polarisation (8 atoms, 6×6×6 k-mesh, spin-polarised): 12 s on 4 vCPUs (AMD EPYC).", "r²SCAN+U single point with Berry-phase polarisation, 8 runs (8 atoms, 6×6×6 k-mesh, spin-polarised): 12 to 19 s each on 16 vCPUs (AMD EPYC), summing to 2.4 min.", "HSE06 single point (8 atoms, 50 k-points, spin-polarised): 37 s on 16 vCPUs (AMD EPYC).", "HSE06 DFPT permittivity and Born charges with their ground state (8 atoms, 50 k-points, further k-points of its own for the field's response, spin-polarised): 1.8 min on 16 vCPUs (AMD EPYC).", "PBEsol+U single point, 5 runs (8 atoms, spin-polarised): from 5 s (50 k-points, light settings) to 13 s (7×7×7 k-mesh) on 4 vCPUs (AMD EPYC), summing to 41 s.", "PBEsol+U search for the lowest filling of the orbitals, 2 runs (8 atoms, 25 k-points, spin-polarised, light settings): 4 to 10 s each on 4 vCPUs (AMD EPYC).", "PBEsol+U relaxation (8 atoms, 98 k-points, spin-polarised, 7 steps): 14 s on 4 vCPUs (AMD EPYC).", "PBEsol+U single point with band energies, 2 runs (8 atoms, 7×7×7 k-mesh, spin-polarised): 16 s (bands at 92 k-points) and 16 s (bands at 35 k-points) on 4 vCPUs.", "PBEsol+U DFPT Γ-point phonons, permittivity and Born charges with their ground state (8 atoms, 98 k-points, further k-points of its own for the field's response, spin-polarised): 49 s on 16 vCPUs (AMD EPYC).", "Together these used 1.9 vCPU-hours."]}}